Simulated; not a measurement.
{"formula": "CsGdZnTe3", "space_group": "Cmcm", "property": "the band gap in LAK, TASK, mTASK or HLE17, semilocal stand-ins for a hybrid", "method": {"name": "a meta-GGA made for gaps, starting from the crystal as relaxed in r²SCAN+rVV10", "program": "VASP 6.6.1", "settings": {"functional": "LAK"}, "run_in": "LAK", "in_general": "Each meta-GGA is self-consistent on the ground state's structure and magnetic order, without spin–orbit coupling. In our tests against measured gaps, mean errors for s–p semiconductors and wide-gap insulators were: TASK +0.1 and −0.5 eV, mTASK +0.4 and +0.5, LAK −0.2 and −2.4, HLE17 −0.3 and −1.7, and r²SCAN −0.6 and −2.5. All were low for oxides with empty d shells, and TASK averaged −0.7 in oxides and fluorides. VASP gives the levels, and our own scripts find the band edges. Any check in GPAW calls Libxc through a wrapper of our own for LAK and HLE17, and makes some of its PAW files afresh.", "caveats": ["In an insulator, potentials of this kind put the f levels of Gd too near the Fermi level. So a real gap that involves them usually comes out too small, and is often missing where the shell holds electrons."]}, "notes": ["In an insulator, potentials of this kind put the f levels of Gd too near the Fermi level. So a real gap that involves them usually comes out too small, and is often missing where the shell holds electrons."], "values": {"band_gap_in_LAK_in_eV": 1.87, "excess_of_the_least_direct_gap_over_the_band_gap_in_LAK_in_eV": 0.03}, "structure": {"cell": {"a": 4.413, "b": 16.711, "c": 11.714}, "sites": [["Cs", "4c", 0, 0.2563, 0.25], ["Gd", "4a", 0, 0, 0], ["Zn", "4c", 0, 0.5403, 0.25], ["Te", "4c", 0, 0.9419, 0.25], ["Te", "8f", 0, 0.376, 0.5592]], "relaxed_in": "r²SCAN+rVV10", "starting_structure": "a measured one from the Crystallography Open Database"}, "notes_on_the_results": {"notes": ["Band gap in LAK, by VASP, on the structure and in the magnetic order that r²SCAN+rVV10 gave: 1.87 eV, indirect. The least direct gap is 1.90 eV. That is in the zone of the magnetic cell, which is twice as large as the crystal's primitive cell and folds its bands.", "Band gap in r²SCAN+rVV10 itself, by our DFT code in the ground state: 1.79 eV, direct.", "Moments within atomic spheres in LAK: Gd 7.03 μB (r²SCAN+rVV10 has 7.02)."]}, "run_times": {"this_calculation": ["VASP, LAK ground state and band-edge search, including its r²SCAN start (24 atoms, 12 k-points, spin-polarised): 2.6 h on 16 vCPUs (AMD EPYC)."]}}